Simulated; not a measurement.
{"material": "amorphous P₀.₈B₀.₂O₁.₆₇N₀.₄₂ on 4H-SiC", "family": "amorphous insulators on GaN and silicon carbide", "design": {"channel": "4H-SiC", "host": "P", "guest": "B", "share": 0.2, "nitrogen": 0.2}, "what": "band alignment of amorphous P₀.₈B₀.₂O₁.₆₇N₀.₄₂ on 4H-SiC(0001)", "method": "The line-up is the mean of 10 stacks in r²SCAN, and the insulator's edges are the median of 4 vibrating cells in dielectric-dependent PBE0. All were quenched with the learned potential PET-MAD. The channel's edges are HSE06's, with spin–orbit coupling. The code is our DFT code, but for the channel's lattice and spin–orbit shift and the permittivity, which are VASP's. The interfaces are abrupt, with no interlayer. A stack has a gap if r²SCAN gives it over 0.3 eV at its one k-point. The others are averaged in, and the barriers are unsound if they are the majority. The optical permittivity is from r²SCAN in VASP.", "check_against_measurements": {"summary": "Barriers for holes were compared with 18 photoemission values from three groups, mostly of simple oxides on GaN. A change of insulator within one group's values was 0.63 eV off, against 1.03 eV for predicting no change, but among the metal oxides alone it was hardly better than predicting no change. Barriers for electrons failed the same check (1.6 eV off, no better than no change), and oxynitrides, the interface's own dipole and the other properties are unchecked.", "properties": {"barrier for holes": {"bar": "missed, with an error in a change of 0.63 eV, where 0.5 was allowed and predicting no change gives 1.03", "least_change_taken_as_resolved": "0.65 eV"}}, "failed": {"barrier for electrons": "an error in a change of 1.63 eV, against a bar of 0.50 and 1.60 for predicting no change"}}, "known_limit": "Against 12 measured cases on GaN and SiC, ten of this method's conduction edges were within about 0.8 eV, as often high as low. MgO's was about 3 eV too low, and that of an oxide of Al and Ti 1.5 eV too high. So a change in the barrier for electrons between insulators was no better than predicting none.", "caveats": ["By our own rule, a cell is partly crystallised if its cations' strongest Bragg peak is over half a perfect crystal's. Glassy ones have 0.15 to 0.4 of it, and some lie between.", "The hybrid's gaps of these glasses can miss those of real films by about 2 eV either way. Silica's is 9.9 eV against a measured 8.9 (Afanas'ev and Stesmans, 2000), and MgO's barriers on GaN are 2.3 eV for holes and 0.1 for electrons, against a measured 1.2 and 2.8 (Supardan and colleagues, 2019)."], "percent_of_stacks_with_a_gap": 60.0, "channel_gap_ev": 3.137, "values": {"electron_barrier_ev": 3.98, "hole_barrier_ev": 1.354, "insulator_gap_ev": 8.471, "density_g_cm3": 2.026, "optical_permittivity": 2.231}, "standard_errors_of_sampling": {"electron_barrier_ev": 0.244, "hole_barrier_ev": 0.23, "insulator_gap_ev": 0.206, "density_g_cm3": 0.025, "optical_permittivity": 0.022}, "partly_crystallised_but_counted_with_the_rest": {"stacks": "0 of 10", "cells_of_the_glass": "0 of 4"}, "definitions": "The barrier for holes is the channel's valence edge less the insulator's, and that for electrons is the insulator's conduction edge less the channel's. By our own rule, the glass's valence edge passes over one filled level for every 20 anions, which in oxides usually puts it 0.2 to 0.7 eV under the highest, and with nitrogen can put it further. Its conduction edge passes over up to as many empty levels that are spread over fewer than ten atoms.", "run_times": ["r²SCAN and HSE06 on the channel's crystal in our DFT code (8 atoms): 8 s on 16 vCPUs (Intel Xeon).", "melt, quench and vibrations of the glass with PET-MAD, 6 runs (108 atoms): 973 to 1,247 s each on 4 vCPUs (Intel Xeon).", "r²SCAN relaxation of the glass in our DFT code, 4 runs (108 atoms): 296 to 1,444 s each on 16 vCPUs (AMD EPYC, Intel Xeon).", "levels of the glass in our DFT code, once with HSE06 and twice with dielectric-dependent PBE0, 4 runs (108 atoms): 192 to 356 s each on 16 vCPUs (AMD EPYC, Intel Xeon).", "r²SCAN relaxation of the glass in our DFT code, with no result, 2 runs: 371 to 1,265 s each on 16 vCPUs (AMD EPYC).", "melt and quench of the insulator on the channel with PET-MAD, 10 runs (287 atoms): 872 to 4,203 s each on 16 vCPUs (AMD EPYC, Intel Xeon).", "r²SCAN relaxation of the stack in our DFT code, 10 runs (383 atoms): 335 to 662 s each on 16 vCPUs (Intel Xeon)."]}